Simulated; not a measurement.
{"formula": "C12H14N2O5", "space_group": "P-1", "property": "Bader charges", "method": {"name": "r²SCAN+rVV10, with Bader's analysis of the density", "program": "our DFT code", "known_error": "In our tests on over 100 crystals, our DFT code's and VASP's mean charges of an element differed by 0.01 e in the median, and by about 0.3 e at most, in perchlorates, where our DFT code's match a calculation with all the electrons."}, "notes": ["Sites are numbered by element in the order of the structure's list, and are given only where an element's atoms differ by 0.05 e or more.", "A Bader charge is not an oxidation state: in a salt it's usually smaller, and in an alloy it also counts how the atoms share the space.", "Our own script averages the atoms' charges, and gives any maximum of the density on a bond between two like atoms of a non-metal or metalloid to those atoms.", "The remaining notes are on the crystal's structure and ground state.", "In a crystal of molecules, the gap in r²SCAN+rVV10 was typically 35 to 45% narrower than by G₀W₀ in our tests."], "structure": {"cell": {"a": 6.389, "b": 6.858, "c": 13.815, "alpha": 93.97, "beta": 97.62, "gamma": 103.51}, "sites": [["C", "2i", 0.0042, 0.2643, 0.1253], ["C", "2i", 0.1299, 0.1977, 0.2131], ["C", "2i", 0.1548, 0.3287, 0.0501], ["C", "2i", 0.2168, 0.0203, 0.1811], ["C", "2i", 0.2356, 0.4303, 0.4766], ["C", "2i", 0.2519, 0.3262, 0.5584], ["C", "2i", 0.261, 0.6373, 0.4909], ["C", "2i", 0.2928, 0.4278, 0.6526], ["C", "2i", 0.2998, 0.7423, 0.5837], ["C", "2i", 0.307, 0.1959, 0.035], ["C", "2i", 0.3149, 0.636, 0.6649], ["C", "2i", 0.3157, 0.3094, 0.7385], ["H", "2i", 0.0254, 0.1522, 0.2681], ["H", "2i", 0.0643, 0.6112, 0.8521], ["H", "2i", 0.0642, 0.3356, 0.9779], ["H", "2i", 0.1334, 0.8604, 0.9073], ["H", "2i", 0.083, 0.8841, 0.1628], ["H", "2i", 0.205, 0.3537, 0.4032], ["H", "2i", 0.2327, 0.1648, 0.5494], ["H", "2i", 0.2653, 0.3233, 0.2467], ["H", "2i", 0.2591, 0.4807, 0.0721], ["H", "2i", 0.3173, 0.9032, 0.5934], ["H", "2i", 0.3321, 0.9871, 0.2393], ["H", "2i", 0.3439, 0.7149, 0.7379], ["H", "2i", 0.3643, 0.3328, 0.8807], ["H", "2i", 0.4295, 0.9691, 0.0797], ["O", "2i", 0.2109, 0.6532, 0.3233], ["O", "2i", 0.2528, 0.9291, 0.4178], ["O", "2i", 0.3111, 0.1301, 0.7292], ["O", "2i", 0.3432, 0.4189, 0.8237], ["O", "2i", 0.4146, 0.2146, 0.9645], ["N", "2i", 0.241, 0.7476, 0.4046], ["N", "2i", 0.3286, 0.0589, 0.0961]], "relaxed_in": "r²SCAN+rVV10", "starting_structure": "a measured one from the Crystallography Open Database"}, "values": {"mean_charges_e": {"C": 0.31, "H": 0.14, "O": -0.95, "N": -0.48}, "charges_of_unlike_sites_e": {"C1": 0.02, "C2": 0.03, "C3": -0.01, "C4": 0.35, "C5": 0.01, "C6": -0.02, "C7": 0.21, "C8": -0.02, "C9": 0.02, "C10": 1.49, "C11": -0.01, "C12": 1.7, "H1": 0.04, "H2": 0.04, "H3": 0.03, "H4": 0.01, "H5": 0.02, "H6": 0.12, "H7": 0.11, "H8": 0.01, "H9": 0.06, "H10": 0.14, "H11": 0.08, "H12": 0.11, "H13": 0.66, "H14": 0.5, "O1": -0.49, "O2": -0.49, "O3": -1.23, "O4": -1.24, "O5": -1.27, "N1": 0.37, "N2": -1.33}, "mean_basin_volumes_Å3": {"C": 8.6, "H": 5.6, "O": 16.9, "N": 10.6}}, "ground_state": {"method": "r²SCAN+rVV10", "program": "our DFT code", "energy_above_hull_meV_per_atom": 256, "magnetic_order": "none"}, "notes_on_the_results": {"notes": ["The remaining notes are on the crystal's structure and ground state.", "Its volume ends 7% smaller than in the measured structure from which it began. The calculation leaves out thermal and zero-point expansion."]}, "run_times": {"this_property": ["Our DFT code, r²SCAN+rVV10 single point with Bader charges (66 atoms, 72 k-points): 32 s on 16 vCPUs (AMD EPYC)."]}}